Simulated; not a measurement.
{"formula": "Sb4Se3S3", "space_group": "Pmc2_1", "property": "point defect", "of": {"defect": "F on Se's site", "site": ["Se", "2a", 0, 0.049, 0.6869]}, "method": {"name": "DD-RSH-CAM supercell at one k-point, with the atoms held where r²SCAN+rVV10 left them after a search in PBEsol, and corrected for its size", "program": "VASP 6.6.1, with our DFT code for the band gap and the permittivities, and pydefect 0.10.1 for the correction", "known_error": "Seventeen donors' levels were 0.19 eV from measured ones on average, but the six deeper than 0.1 eV were 0.4 off and the worst 1.7."}, "notes": ["Charges from +1 to −1 were calculated, in a supercell of 60 atoms whose images lie 11.4 Å apart. There, at one mean-value k-point, away from Γ, VASP relaxed 13 defect structures with PBEsol, and then, with r²SCAN+rVV10, the best at each charge that the defect held. A relaxation stops, often at its first step in the second functional, once it is predicted to gain under 4 meV more in the first or 8 meV in the second, and that gain is counted. One that runs out of steps may have up to 50 meV left. The size correction (after Kumagai and Oba) uses a static permittivity of 12 to 130 by axis. Of three sites it is on the one that is lowest at a charge of +1, by 0.03 and 0.07 eV in PBEsol. Its other charges were started only there, and on another site its levels may differ.", "Only the nearest neighbours are listed, so longer bonds may be left out.", "The remaining notes are on the crystal's structure and ground state.", "Without spin–orbit coupling, a narrow gap in r²SCAN+rVV10 of a compound of Sb, Te, Hg or Tl can be too wide as well as too narrow."], "caution": "Some of these results are doubtful; see the notes after them.", "structure": {"cell": {"a": 3.913, "b": 11.407, "c": 11.611}, "sites": [["Sb", "2a", 0, 0.0885, 0], ["Sb", "2a", 0, 0.2937, 0.3222], ["Sb", "2b", 0.5, 0.2098, 0.6225], ["Sb", "2b", 0.5, 0.4212, 0.9395], ["Se", "2a", 0, 0.049, 0.6869], ["Se", "2a", 0, 0.3815, 0.5285], ["Se", "2b", 0.5, 0.1233, 0.4152], ["S", "2a", 0, 0.3099, 0.8472], ["S", "2b", 0.5, 0.1968, 0.0932], ["S", "2b", 0.5, 0.4454, 0.2651]], "relaxed_in": "r²SCAN+rVV10", "starting_structure": "a calculated one from the Materials Project"}, "values": {"host_band_gap_eV": 1.44, "stable_charges": [1, -1], "transition_levels": [{"charges": "+1/-1", "above_valence_band_eV": 1.28, "below_conduction_band_eV": 0.15}]}, "ground_state": {"method": "r²SCAN+rVV10", "program": "our DFT code", "energy_above_hull_meV_per_atom": 7, "magnetic_order": "none"}, "notes_on_the_results": {"notes": ["VASP then ran DD-RSH-CAM on two of the defect's structures and on the perfect cell, with the atoms held. Those are the states that were stable in r²SCAN or might become so, and the hybrid hasn't tested any other charge. The valence-band top is the perfect cell's highest level, moved by r²SCAN's step from its k-point to the true top, and the gap of 1.4 eV is DD-RSH-CAM's by our DFT code. These values leave out spin–orbit coupling, which narrows the ground state's gap by 0.05 eV. DD-RSH-CAM's share of exact exchange falls from 100% at short range to 7% at long range, which is the inverse of the crystal's electronic permittivity, and is half way between at 0.4 Å.", "As the Fermi level rises through the gap, the defect's charge goes from +1 to −1. (+1/−1) lies 1.28 eV above the valence-band top and 0.15 eV below the conduction-band bottom. It takes more than one electron at once (negative U), and there the charge 0 lies 0.15 eV higher by a hydrogen-like estimate.", "Counting from the valence-band top, the study from r²SCAN+rVV10's energies, in HSE06's gap of 1.5 eV, has (+1/−1) at 1.28 eV. That puts (+1/−1) 0.22 eV below HSE06's conduction-band bottom.", "At a charge of +1, it has 3 Sb at 2.05 to 2.95 Å, where Se had 3 Sb at 2.68 to 2.78 Å, and lies 0.7 Å off the site. At a charge of −1, it has 2 Sb at 2.04 to 2.82 Å, where Se had 3 Sb at 2.68 to 2.78 Å (of which 1 Sb is now 3.52 Å away), and lies 0.7 Å off the site, and one Sb atom has moved 0.9 Å away from the defect's site.", "At a charge of +1, DD-RSH-CAM leaves a force of 0.8 eV/Å, net of any in the perfect cell, on an atom, so that state might gain up to some tenths of an eV by relaxing."]}, "run_times": {"this_property": ["Our DFT code, r²SCAN DFPT permittivity and Born charges with their ground state (20 atoms, 40 k-points, 160-point k-mesh for the density and further k-points of its own for the field's response): 30 min on 4 vCPUs (Intel Xeon Platinum 8375C).", "Our DFT code, RPA@r²SCAN dielectric matrix at one q-point with its ground state (20 atoms, 2 k-points, 2,162 empty bands, 100 eV screening cutoff): 2.0 min on 16 vCPUs (Intel Xeon).", "Our DFT code, DD-RSH-CAM single point (20 atoms, 32 k-points): 1.8 min on 32 vCPUs (AMD EPYC).", "Our DFT code, DD-RSH-CAM's screened stand-in single point with band energies (20 atoms, 32 k-points, bands at 2 k-points): 3.0 min on 32 vCPUs (Intel Xeon).", "Our DFT code, r²SCAN single point, 2 runs (20 atoms): 11 s (20 k-points) and 1.7 min (90 k-points) on 4 vCPUs.", "Our DFT code, r²SCAN single point with band energies, 3 runs (20 atoms): from 8 s (48 k-points, bands at 4 k-points) to 37 s (20 k-points, bands at 60 k-points) on 16 vCPUs, summing to 73 s.", "Our DFT code, r²SCAN single point with band energies (20 atoms, 20 k-points, bands at 13 k-points): 23 s on 4 vCPUs (AMD EPYC 9R45).", "Our DFT code, HSE06 single point with band energies (20 atoms, 32 k-points, bands at 2 k-points): 2.9 min on 32 vCPUs (AMD EPYC).", "Our DFT code, r²SCAN DFPT Γ-point phonons, permittivity and Born charges with their ground state (20 atoms, 40 k-points, 160-point k-mesh for the density and further k-points of its own for the field's response): 13 s on one H100 GPU.", "Our DFT code, r²SCAN DFPT Γ-point phonons with their ground state (20 atoms, 162 k-points): 4.8 min on 16 vCPUs (AMD EPYC).", "pydefect, finite-size charge corrections, 14 runs: 2 to 3 s each on 4 vCPUs, summing to 37 s.", "Its runs, timed or not, include those on the perfect crystal, and the semilocal search for the defect's structures."]}}